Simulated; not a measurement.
{"formula": "Tm2Cr2C3", "space_group": "C2/m", "property": "Bader charges", "method": {"name": "r²SCAN, with Bader's analysis of the density", "program": "our DFT code", "known_error": "In our tests on ten compounds of lanthanides with 4f in the core, our DFT code's charge on the lanthanide was 0.03 to 0.08 e higher than VASP's, and no other element's differed by more."}, "notes": ["A Bader charge is not an oxidation state: in a salt it's usually smaller, and in an alloy it also counts how the atoms share the space.", "Our own script averages the atoms' charges, and gives any maximum of the density on a bond between two like atoms of a non-metal or metalloid to those atoms.", "Electrons between the atoms, as in an electride, count as an atom's unless the density has a maximum there.", "The remaining notes are on the crystal's structure and ground state.", "Tm is calculated as trivalent, with its 4f electrons held in the core, so their moment and levels are left out. Its PAW file is pslibrary's, regenerated with an added f projector that was set by agreement with VASP.", "r²SCAN can give a metal moments that are too large, or that the real one lacks, and can choose the wrong order."], "structure": {"cell": {"a": 10.384, "b": 3.335, "c": 5.453, "beta": 106.21}, "sites": [["Tm", "4i", 0.3923, 0, 0.6839], ["Cr", "4i", 0.1551, 0, 0.8857], ["C", "2a", 0, 0, 0], ["C", "4i", 0.2834, 0, 0.2338]], "relaxed_in": "r²SCAN", "starting_structure": "a calculated one from the Materials Project"}, "values": {"mean_charges_e": {"Tm": 1.67, "Cr": 0.97, "C": -1.76}, "mean_basin_volumes_Å3": {"Tm": 14.4, "Cr": 10.7, "C": 13.5}}, "ground_state": {"method": "r²SCAN", "program": "our DFT code", "energy_above_hull_meV_per_atom": 0, "magnetic_order_without_4f_moments": "antiferromagnetic"}, "run_times": {"this_property": ["Our DFT code, r²SCAN single point with Bader charges (14 atoms, 486 k-points, spin-polarised): 59 s on 16 vCPUs (AMD EPYC)."]}}